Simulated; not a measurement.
{"formula": "Au3SnSb2", "space_group": "I4/mmm", "property": "surface energy and work function", "of": {"face": "(1 0 1)", "terminations": ["Sb, with Au at 0.62 Å beneath it as cut", "Au, with Sn at 0.66 Å beneath it as cut"]}, "method": {"name": "r²SCAN on a slab", "program": "dft", "known_error": "In our r²SCAN tests, work functions were 0.2 eV too low on average and up to 0.7 (37 faces of 16 crystals), and five elements' mean surface energies within 21% of measurement; compounds' are untested."}, "notes": ["The surface stress is rough: in our test on one face of a metal, it went from 0.8 to 1.9 N/m with the mesh and the thickness.", "The cut breaks 14.0 Au–Sb (2.84 to 3.01 Å) and 5.6 Au–Sn (2.84 Å) bonds per nm², for the two new faces together.", "The slab's two sides differ, so its energy and stress are their means, and any pair of numbers is in the order of the terminations.", "The slab is bare and stoichiometric. A learned potential (PET-OMat) chose its cut and starting positions, from which r²SCAN relaxed it, with its middle held. A reconstruction may have been missed, and no other thickness was tried.", "The values leave out spin–orbit coupling."], "values": {"mean_surface_energy_J_per_m2": 0.69, "work_function_eV": [4.66, 4.49], "mean_tensile_surface_stress_averaged_over_directions_N_per_m": -0.1, "outer_atoms_move_out_from_slab_middle_A": [{"Sb": -0.11}, {"Au": -0.35}]}, "structure": {"cell": {"a": 4.01, "c": 17.399}, "sites": [["Au", "2a", 0, 0, 0], ["Au", "4e", 0, 0, 0.3307], ["Sn", "2b", 0, 0, 0.5], ["Sb", "4e", 0, 0, 0.1577]], "relaxed_in": "r²SCAN", "starting_structure": "a calculated one from the Alexandria database", "slab": {"atoms": 24, "thickness_A": 15.6, "surface_cell": {"a": 4.01, "b": 9.15, "gamma": 102.7}}}, "ground_state": {"method": "r²SCAN", "program": "dft", "energy_above_hull_meV_per_atom": 18, "magnetic_order": "none"}, "notes_on_the_results": {"notes": ["Another cut of this face gives 0.68 J/m², as the mean of its two sides.", "Another cut of this face gives 0.67 J/m²."]}, "run_times": {"this_property": ["The learned potential PET-OMat, first guess at the structure, which DFT may not use (6 atoms): 12 s on 4 vCPUs (AMD EPYC).", "The learned potential PET-OMat, screening and relaxations of candidate slabs, 3 runs (at most 112 atoms): from 22 s (1 face) to 4.9 min (13 faces) on 16 vCPUs, summing to 6.2 min.", "r²SCAN relaxation in a fixed cell (12 atoms, 81 k-points, cell with vacuum, 4 steps): 28 s on 4 vCPUs (Intel Xeon 6975P-C).", "r²SCAN relaxation in a fixed cell, 4 runs (cell with vacuum): from 23 s (30 atoms, 28 k-points, 5 steps) to 4.2 min (48 atoms, 20 k-points, 6 steps) on 16 vCPUs, summing to 6.8 min.", "r²SCAN single point, 4 runs: from 38 s (12 atoms, 196 k-points, cell with vacuum) to 1.9 min (6 atoms, 1,568 k-points) on 4 vCPUs, summing to 4.7 min.", "r²SCAN single point, 6 runs: from 27 s (12 atoms, 714 k-points) to 2.9 min (48 atoms, 42 k-points, cell with vacuum) on 16 vCPUs, summing to 10 min.", "Together these used 6.5 vCPU-hours.", "These runs were for 5 cuts of its faces together."]}}